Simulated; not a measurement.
{"formula": "BaRh2Bi2", "space_group": "P2_1/m", "property": "Bader charges", "method": {"name": "r²SCAN+rVV10, with Bader's analysis of the density", "program": "our DFT code", "known_error": "In our tests on over 100 crystals, our DFT code's and VASP's mean charges of an element differed by 0.01 e in the median, and by about 0.3 e at most, in perchlorates, where our DFT code's match a calculation with all the electrons."}, "notes": ["Sites are numbered by element in the order of the structure's list, and are given only where an element's atoms differ by 0.05 e or more.", "A Bader charge is not an oxidation state: in a salt it's usually smaller, and in an alloy it also counts how the atoms share the space.", "Our own script averages the atoms' charges, and gives any maximum of the density on a bond between two like atoms of a non-metal or metalloid to those atoms.", "Electrons between the atoms, as in an electride, count as an atom's unless the density has a maximum there.", "The values leave out spin–orbit coupling."], "caution": "The crystal's structure or ground state is in some doubt; see the notes after the results.", "values": {"mean_charges_e": {"Ba": 1.26, "Rh": -0.69, "Bi": 0.06}, "charges_of_unlike_sites_e": {"Rh1": -0.76, "Rh2": -0.61}, "mean_basin_volumes_Å3": {"Ba": 25.8, "Rh": 22.6, "Bi": 26.2}}, "structure": {"cell": {"a": 4.892, "b": 4.807, "c": 10.51, "beta": 91.98}, "sites": [["Ba", "2e", 0.2371, 0.25, 0.2447], ["Rh", "2e", 0.2621, 0.25, 0.6244], ["Rh", "2e", 0.8129, 0.25, 0.0056], ["Bi", "2e", 0.2916, 0.25, 0.8842], ["Bi", "2e", 0.7528, 0.25, 0.5016]], "relaxed_in": "r²SCAN+rVV10", "starting_structure": "a calculated one from the Alexandria database"}, "ground_state": {"method": "r²SCAN+rVV10", "program": "our DFT code", "energy_above_hull_meV_per_atom": 16, "magnetic_order": "none"}, "notes_on_the_results": {"notes": ["The remaining notes are on the crystal's structure and ground state.", "Learned potentials relaxed some other structures of this formula and put them higher, and DFT didn't calculate them, so one may still be lower."]}, "run_times": {"this_property": ["Our DFT code, r²SCAN+rVV10 single point with Bader charges (10 atoms, 360 k-points): 20 s on 16 vCPUs (AMD EPYC)."]}}